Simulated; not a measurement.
{"formula": "Ba2CaMnV2F14", "space_group": "C2/c", "property": "orbital make-up of the electronic states", "method": {"name": "r²SCAN+U (U = 1.7 eV on Mn and 1 eV on V), with Löwdin's projections of the states", "program": "our DFT code", "known_error": "In our tests on eleven compounds of Cr to Ni, VASP's U, which acts on other orbitals than our DFT code's, gave the d states 1 to 9 points more of the valence edge, in one made the lowest empty state another band's, and moved the d states' centre up by up to 0.4 eV and the anion's p down by up to 0.6 in the five where those were compared, while another choice of orbitals often changes a share by 10 to 60% of itself."}, "notes": ["Our DFT code projects the states on free atoms' orbitals, made orthogonal by Löwdin's method, and our own script averages over energy, so counts and shares are approximate.", "A shell's centre is the mean energy of the middle 80% of its filled states, over all its element's atoms, and its marks are the means around their 10% and 90% points. Its count includes its share of the bonds, so a formally empty shell has one too.", "What a shell has below the lowest energy that is counted, as in the 2s bands of N, O and F, is left out, so its count can be short.", "Energies are from the valence-band top, and states are counted down to −12 eV, or −17 for Ba 5p. A shell may have gaps between its marks, so its centre is a mean and needn't be a level. Weight in a distant band can pull a mark far out, and the centre too.", "The U lowers the filled states of the shell that it acts on and raises the empty ones, so these figures depend on its size.", "The shares of the highest filled and the lowest empty state are means over any states that are degenerate with them. Those within 0.3 eV can differ, since a flatter band nearby can outweigh that state.", "The rest of the states lies in shells that aren't named, such as most elements' outer s, or in no orbital, as between the atoms. Most metals' empty p shells aren't projected on, so their neighbours' counts and shares take in part of that weight.", "The empty d shells of Ba and Ca are projected on for the shares, and not for the counts.", "The d shells of Ba and Ca are wide enough to take in part of the neighbours' states, so their weight in the filled states can be too high.", "These states are calculated without spin–orbit coupling, which would split Ba 5p.", "The remaining notes are on the crystal's structure and ground state.", "In our tests on five chlorides and bromides, the gap in r²SCAN with a U was up to 1.5 eV too narrow. We have tested no fluoride, whose gap may be several eV too narrow.", "r²SCAN+U can choose the wrong magnetic order, or give one to a crystal that really has none."], "caution": "The crystal's structure or ground state is in some doubt; see the notes after the results.", "values": {"filled_shells": {"Ba 5p": {"electrons_per_atom": 6.0, "centre_eV": -11.63, "lower_mark_eV": -11.7, "upper_mark_eV": -10.7}, "Mn 3d": {"electrons_per_atom": 5.1, "centre_eV": -2.06, "lower_mark_eV": -5.3, "upper_mark_eV": -0.4}, "V 3d": {"electrons_per_atom": 2.9, "centre_eV": -2.36, "lower_mark_eV": -6.0, "upper_mark_eV": 0.0}, "F 2p": {"electrons_per_atom": 5.7, "centre_eV": -4.67, "lower_mark_eV": -6.0, "upper_mark_eV": -3.6}}, "shares_within_0.3_eV_of_the_valence_band_top_percent": {"V 3d": 65, "F 2p": 19, "Mn 3d": 14, "the rest": 2}, "shares_within_0.3_eV_of_the_conduction_band_bottom_percent": {"V 3d": 87, "F 2p": 11, "the rest": 1}, "shares_of_the_highest_filled_state_percent": {"V 3d": 80, "F 2p": 18, "the rest": 1}, "shares_of_the_lowest_empty_state_percent": {"V 3d": 88, "F 2p": 11, "the rest": 1}}, "structure": {"cell": {"a": 13.743, "b": 5.392, "c": 15.009, "beta": 91.88}, "sites": [["Ba", "8f", 0.1908, 0.4579, 0.1221], ["Ca", "4e", 0, 0.9458, 0.25], ["Mn", "4a", 0, 0, 0], ["V", "8f", 0.1207, 0.4983, 0.876], ["F", "8f", 0.009, 0.4003, 0.6562], ["F", "8f", 0.0567, 0.0968, 0.1235], ["F", "8f", 0.0867, 0.3182, 0.4855], ["F", "8f", 0.1253, 0.2223, 0.2981], ["F", "8f", 0.1292, 0.2045, 0.9522], ["F", "8f", 0.1611, 0.2806, 0.7754], ["F", "8f", 0.2476, 0.0528, 0.5881]], "relaxed_in": "r²SCAN+U (U = 1.7 eV on Mn and 1 eV on V)", "starting_structure": "a calculated one from the Materials Project"}, "ground_state": {"method": "r²SCAN+U", "program": "our DFT code", "energy_above_hull_meV_per_atom": 0, "magnetic_order": "antiferromagnetic"}, "notes_on_the_results": {"notes": ["The highest energy at which Ba 5p holds most of the states is −11.50 eV, and the next band begins 5.00 eV above that.", "The remaining notes are on the crystal's structure and ground state.", "The electrons with a U may settle in several states, and this is the lowest that a search found in this cell."]}, "run_times": {"this_property": ["Our DFT code, r²SCAN+U single point with density of states, 2 runs (80 atoms, 36 k-points, 192-point k-mesh for the density of states, spin-polarised): 23 to 31 min each on 16 vCPUs (AMD EPYC).", "Of these, the runs added for the analysis of the shells (methods run: r²SCAN+U) used 6.2 vCPU-hours.", "Of these, the runs added for the analysis of the band edges (methods run: r²SCAN+U) used 8.3 vCPU-hours.", "A calculation may also rest on runs that weren't added for it."]}}